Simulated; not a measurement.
{"formula": "Sr3Ta6Si4O26", "space_group": "P-62m", "property": "point defect", "of": {"defect": "P on Si's site"}, "method": {"name": "r²SCAN supercell at one k-point, searched from several starting structures in PBEsol, corrected for its size, and set against HSE06's band edges", "program": "VASP 6.6.1, with our DFT code for the band edges and the permittivity, and pydefect 0.10.1 for the correction"}, "notes": ["Charges from +1 to −1 were calculated, in a supercell of 117 atoms whose images lie 11.7 Å apart. There, at one mean-value k-point, away from Γ, VASP relaxed twelve defect structures with PBEsol, and then, with r²SCAN, the best at each charge that the defect held. A relaxation stops, often at its first step in the second functional, once it is predicted to gain under 4 meV more in the first or 8 meV in the second, and that gain is counted. One that runs out of steps may have up to 50 meV left. The size correction (after Kumagai and Oba) uses a static permittivity of 30 to 71 by axis.", "Only the nearest neighbours are listed, so longer bonds may be left out. In such a compound of Ta, HSE06's gap may be too wide as well as too narrow, and the levels' depths err with it. The edges' error also passes into the formation energies of charged states, and of those with a shallow or localised carrier.", "The remaining notes are on the crystal's structure and ground state.", "In a wide-gap oxide of Ti, V, Nb, Ta, Mo or W, the gap in r²SCAN is typically 0 to 15% below the measured edge of absorption, by our tests."], "structure": {"cell": {"a": 8.932, "c": 7.633}, "sites": [["Sr", "3f", 0.3993, 0, 0], ["Ta", "6i", 0.7616, 0, 0.255], ["Si", "4h", "1/3", "2/3", 0.2891], ["O", "2d", "1/3", "2/3", 0.5], ["O", "3f", 0.7848, 0, 0], ["O", "3g", 0.713, 0, 0.5], ["O", "6i", 0.187, 0, 0.2713], ["O", "12l", 0.1774, 0.6868, 0.2061]], "relaxed_in": "r²SCAN", "starting_structure": "a measured one from the Crystallography Open Database"}, "values": {"host_band_gap_eV": 4.71, "stable_charges": [1, 0], "transition_levels": [{"charges": "+1/0", "above_valence_band_eV": 4.7, "below_conduction_band_eV": 0.01, "kind": "shallow donor"}], "formation_energy_with_fermi_level_at_valence_band_top_eV": {"+1": -3.5, "0": 1.2, "-1": 5.96}, "formation_energy_with_fermi_level_in_mid_gap_eV": -1.14, "growth_for_these_energies": {"favours_the_defect": "most", "chemical_potentials_from_elements_at_0_K_eV": {"P": -0.07, "Si": -2.02}, "in_equilibrium_with": ["solid SiO₂ from the Materials Project", "solid SrTa₂O₆ from the Materials Project", "solid TaP₂ (structure by analogy)", "solid Sr₃(PO₄)₂ from the Materials Project", "solid SrTa₄O₁₁ from the Materials Project"]}}, "ground_state": {"method": "r²SCAN", "program": "our DFT code", "energy_above_hull_meV_per_atom": 5, "magnetic_order": "none"}, "notes_on_the_results": {"notes": ["Aligned by the mean electrostatic potential, HSE06's valence-band top lies 0.74 eV below r²SCAN's, and its conduction-band bottom 0.26 eV above r²SCAN's, whose gap is 3.70 eV with the supercell's settings. These values leave out spin–orbit coupling, which narrows the ground state's gap by 0.04 eV. Unless it is said below, a deep level stays put while those edges move, so its depth changes by that edge's shift.", "The level (+1/0) is shallow: no deeper state of its electron was found by a search that began in PBEsol, and a hydrogen-like model with a calculated band mass of 1.2 free-electron masses binds it by under 0.01 eV. No negative state was found to be stable in the gap (though the crossing (+1/−1) lies only 0.02 eV inside the conduction band).", "At a charge of +1, it has 4 O at 1.53 Å, where Si had 4 O at 1.62 Å.", "At a charge of −1 it or the atoms near it can rearrange, but the best such structure that was found misses being stable by 0.05 eV where it comes nearest: it has 3 O at 1.63 Å, where Si had 4 O at 1.62 Å (of which 1 O is now 3.15 Å away), and lies 1.3 Å off the site.", "These energies put the crystal 5 meV per atom above its competing phases of other formulas, which is within the functional's error, so it is taken as level with them, which narrows the chemical potentials' range or fixes them.", "O₂ is taken as no richer than at 1000 K and 1 bar, and all else is at 0 K. With the Fermi level less than 3.50 eV above the valence-band top its energy is below zero, so it would form until it had pushed the Fermi level back."], "on_the_method": {"known_error": "Twenty donors' levels were 0.15 eV from measured ones on average, but the seven deeper than 0.1 eV were 0.4 off and the worst 1.4; formation energies were 0.5 eV off for Schottky and Frenkel pairs, nearly all in halides, and a like calculation of neutral oxygen vacancies was 0.8 eV off."}}, "run_times": {"this_property": ["Our DFT code, HSE06 single point (39 atoms, 3×3×3 k-mesh): 2.5 min on 16 vCPUs (AMD EPYC).", "Our DFT code, r²SCAN single point with band energies (39 atoms, 4×4×4 k-mesh, bands at 4 k-points): 16 s on 16 vCPUs (AMD EPYC).", "Our DFT code, r²SCAN DFPT Γ-point phonons, permittivity and Born charges with their ground state (39 atoms, 3×3×3 k-mesh, further k-points of its own for the field's response): 2.7 min on 16 vCPUs (AMD EPYC).", "pydefect, finite-size charge corrections, 12 runs: 2 to 4 s each on 4 vCPUs (AMD EPYC), summing to 31 s.", "Its runs, timed or not, include those on the perfect crystal, and any on an element, but not those behind its hull of competing phases."]}}